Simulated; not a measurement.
{"material": "amorphous Al₀.₇Y₀.₃O₁.₅ on Si", "family": "amorphous insulators on silicon, germanium and other cubic channels", "design": {"channel": "Si", "host": "Al", "guest": "Y", "share": 0.3, "nitrogen": 0}, "what": "one periodic stack of amorphous Al₀.₇Y₀.₃O₁.₅ and Si(001), with two interfaces", "formula": "Al35Y15O91Si88", "method": "A stack is periodic, with two abrupt interfaces on Si(001), and has no native oxide, interlayer, hydrogen or fixed charge. The insulator has just enough extra anions to take the electrons of the faces' cut bonds. The insulator was melted and quenched between the faces by the learned potential PET-MAD, with every mass set to 25 u, under restraints that keep the channel whole, its back bonds free of anions, the anions apart and the film unpolarised. Then r²SCAN relaxed it for up to about eight steps at one k-point, with the channel's inner planes held, and lined up the two sides by the potentials at their atoms. The insulator's edges are medians over 6 cells of the glass alone, which PET-MAD quenched and r²SCAN relaxed. They are from PBE0 with 1/ε∞ of exact exchange, in one snapshot of PET-MAD's zero-point and 300 K vibrations. The channel's edges are HSE06's at r²SCAN's lattice, with the valence edge raised as spin–orbit coupling raises r²SCAN's. The code is our DFT code, but for the channel's lattice and spin–orbit shift and the glass's ε∞, which are VASP's.", "check_against_measurements": {"summary": "This method failed its check, against internal photoemission from one group on 12 channels and photoemission from seven groups on silicon. Between channels, a change in the insulator's conduction edge over the channel's valence edge was 0.68 eV off (root mean square), where 0.5 was allowed and predicting no change gives 0.70. A change of insulator was 0.69 eV off for electrons, against 0.64, and 0.87 for holes, against 0.92. Without silica, both were about twice as far off as predicting no change. Against internal photoemission, the conduction edges of insulators other than silica lay 0.5 eV too low on silicon, on average, and 0.5 eV too high on germanium. Barriers for holes were 0.7 eV too high on average, and Al₂O₃'s and HfO₂'s on silicon 0.9 to 2.3 eV too high. Nine of the alloy channels weren't compared, SiGe among them. The channel's gap, which the barrier for electrons subtracts, is unchecked, as are the density, the permittivity and the bonds.", "properties": {}}, "caveats": ["The potential feels no long-range field, and it sets where the ions near the interface end up, and so the interface's dipole. Melting eight pairs again in r²SCAN moved their mean barriers by up to 0.7 eV, and the standard errors leave that out.", "A stack has a gap if r²SCAN gives it over 0.3 eV at its one k-point. The others are averaged in, and the mean is unsound if they are the majority.", "By our own rule, a cell is partly crystallised if its cations' strongest Bragg peak is over half a perfect crystal's. Glassy ones have 0.15 to 0.4 of it, and some lie between.", "The hybrid's gaps of these glasses can miss those of real films by about 2 eV either way. Silica's is 9.9 eV against a measured 8.9 (Afanas'ev and Stesmans, 2000)."], "why_null": "On silicon, melts by this potential put the conduction edges of Al₂O₃, AlN and ZrO₂ 0.9 to 1.7 eV below those from internal photoemission, so such melts' barriers are left null where the cations are mostly Al or mostly Zr.", "against_photoemission": "This very pair wasn't compared. In the check's Al₂O₃ on Si, the insulator's conduction edge over the channel's valence edge is 1.37 eV below the median of 4 series of measurements (whose values span 0.6 eV), and the barrier for holes is 1.87 eV above the median of 6 series of measurements (whose values span 1.0 eV). This design may miss by another amount.", "this_stack": {"electron_barrier_ev": null, "hole_barrier_ev": null, "r2scan_gap_at_one_k_point_ev": 1.119}, "mean_of_all_stacks": {"electron_barrier_ev": null, "hole_barrier_ev": null, "percent_with_a_gap": 100.0}, "partly_crystallised": false, "strongest_bragg_peak_of_the_cations": 0.193, "mean_atom_of_the_channel_faces": {"bonds_to_insulator_anions": 2.0, "bonds_to_insulator_cations": 0.0, "bonds_along_the_face": 0.0, "share_with_under_four_bonds": 0.0}, "largest_force_left_ev_angstrom": 0.079, "quench_ps": 14.1, "structure_from_learned_potential": {"lattice_angstrom": [[10.88, 0.0, 0.0], [0.0, 10.88, 0.0], [0.0, 0.0, 31.368]], "sites_fractional": [["Si", 0.021, 0.0254, 0.4367], ["Si", 0.2338, 0.2241, 0.4295], ["Si", 0.9783, 0.493, 0.4398], ["Si", 0.2632, 0.7602, 0.4372], ["Si", 0.4673, 0.97, 0.4366], ["Si", 0.7753, 0.2795, 0.4382], ["Si", 0.5283, 0.5248, 0.4335], ["Si", 0.7424, 0.7242, 0.4254], ["Si", 0.1231, 0.3797, 0.3947], ["Si", 0.3726, 0.113, 0.3886], ["Si", 0.1223, 0.873, 0.3938], ["Si", 0.3758, 0.6254, 0.3923], ["Si", 0.6252, 0.3714, 0.3925], ["Si", 0.8758, 0.1307, 0.3939], ["Si", 0.6226, 0.8764, 0.3925], ["Si", 0.881, 0.6151, 0.3857], ["Si", 0.0005, 0.2538, 0.3486], ["Si", 0.2449, 0.9929, 0.3464], ["Si", 0.0025, 0.7512, 0.3472], ["Si", 0.2492, 0.5005, 0.3491], ["Si", 0.4997, 0.2464, 0.3484], ["Si", 0.7493, 0.0035, 0.3495], ["Si", 0.499, 0.7512, 0.3475], ["Si", 0.7476, 0.4926, 0.3459], ["Si", 0.125, 0.125, 0.3035], ["Si", 0.375, 0.375, 0.3035], ["Si", 0.125, 0.625, 0.3035], ["Si", 0.375, 0.875, 0.3035], ["Si", 0.625, 0.125, 0.3035], ["Si", 0.875, 0.375, 0.3035], ["Si", 0.625, 0.625, 0.3035], ["Si", 0.875, 0.875, 0.3035], ["Si", 0.0, 0.0, 0.2601], ["Si", 0.25, 0.25, 0.2601], ["Si", 0.0, 0.5, 0.2601], ["Si", 0.25, 0.75, 0.2601], ["Si", 0.5, 0.0, 0.2601], ["Si", 0.75, 0.25, 0.2601], ["Si", 0.5, 0.5, 0.2601], ["Si", 0.75, 0.75, 0.2601], ["Si", 0.125, 0.375, 0.2168], ["Si", 0.375, 0.125, 0.2168], ["Si", 0.125, 0.875, 0.2168], ["Si", 0.375, 0.625, 0.2168], ["Si", 0.625, 0.375, 0.2168], ["Si", 0.875, 0.125, 0.2168], ["Si", 0.625, 0.875, 0.2168], ["Si", 0.875, 0.625, 0.2168], ["Si", 0.0, 0.25, 0.1734], ["Si", 0.25, 0.0, 0.1734], ["Si", 0.0, 0.75, 0.1734], ["Si", 0.25, 0.5, 0.1734], ["Si", 0.5, 0.25, 0.1734], ["Si", 0.75, 0.0, 0.1734], ["Si", 0.5, 0.75, 0.1734], ["Si", 0.75, 0.5, 0.1734], ["Si", 0.125, 0.125, 0.1301], ["Si", 0.375, 0.375, 0.1301], ["Si", 0.125, 0.625, 0.1301], ["Si", 0.375, 0.875, 0.1301], ["Si", 0.625, 0.125, 0.1301], ["Si", 0.875, 0.375, 0.1301], ["Si", 0.625, 0.625, 0.1301], ["Si", 0.875, 0.875, 0.1301], ["Si", 0.9975, 0.0002, 0.085], ["Si", 0.2508, 0.2491, 0.0838], ["Si", 0.0063, 0.4961, 0.0865], ["Si", 0.2445, 0.7536, 0.0869], ["Si", 0.4929, 0.0067, 0.0869], ["Si", 0.7511, 0.2503, 0.0885], ["Si", 0.5034, 0.4974, 0.0866], ["Si", 0.7515, 0.7499, 0.0854], ["Si", 0.1271, 0.3722, 0.0389], ["Si", 0.3753, 0.1285, 0.0376], ["Si", 0.1148, 0.8702, 0.0402], ["Si", 0.3765, 0.6275, 0.0469], ["Si", 0.6302, 0.3706, 0.0441], ["Si", 0.8737, 0.1326, 0.0434], ["Si", 0.6227, 0.8853, 0.0459], ["Si", 0.8838, 0.6218, 0.0439], ["Si", 0.9784, 0.2655, 0.9952], ["Si", 0.2585, 0.9768, 0.9992], ["Si", 0.0157, 0.7186, 0.9936], ["Si", 0.2402, 0.5258, 0.0019], ["Si", 0.5254, 0.2419, 0.9957], ["Si", 0.7247, 0.0304, 0.003], ["Si", 0.4784, 0.7756, 0.0065], ["Si", 0.7789, 0.4761, 0.0038], ["Al", 0.53, 0.2537, 0.8291], ["O", 0.5865, 0.426, 0.8183], ["O", 0.3003, 0.5062, 0.9538], ["O", 0.9792, 0.0451, 0.5942], ["Y", 0.8988, 0.4998, 0.725], ["Al", 0.108, 0.7159, 0.6128], ["O", 0.6485, 0.1293, 0.6961], ["O", 0.3916, 0.2656, 0.7984], ["Al", 0.1126, 0.967, 0.7653], ["O", 0.0388, 0.5305, 0.8989], ["Al", 0.8297, 0.6502, 0.807], ["O", 0.641, 0.4665, 0.7361], ["Al", 0.4262, 0.4297, 0.9165], ["O", 0.382, 0.6415, 0.7091], ["O", 0.6786, 0.2234, 0.8056], ["O", 0.5006, 0.0964, 0.8458], ["O", 0.5494, 0.8473, 0.8781], ["O", 0.7358, 0.0088, 0.8851], ["O", 0.205, 0.7043, 0.4806], ["O", 0.49, 0.4817, 0.48], ["Al", 0.0914, 0.6552, 0.5159], ["Y", 0.9717, 0.422, 0.8422], ["Al", 0.187, 0.4244, 0.7753], ["Al", 0.3477, 0.0741, 0.8707], ["O", 0.531, 0.9395, 0.5632], ["O", 0.0066, 0.7868, 0.5316], ["O", 0.0266, 0.1953, 0.9525], ["O", 0.3654, 0.8657, 0.4509], ["O", 0.7499, 0.9075, 0.5258], ["O", 0.3196, 0.4978, 0.7943], ["O", 0.4795, 0.3296, 0.9578], ["O", 0.2984, 0.484, 0.8799], ["O", 0.7043, 0.7975, 0.6052], ["O", 0.1914, 0.1104, 0.7786], ["O", 0.1687, 0.8289, 0.79], ["Al", 0.2996, 0.2275, 0.522], ["O", 0.2009, 0.9975, 0.9514], ["O", 0.4503, 0.7481, 0.8075], ["Al", 0.3095, 0.2042, 0.7547], ["O", 0.8577, 0.7016, 0.7562], ["Y", 0.1075, 0.9592, 0.5544], ["O", 0.7782, 0.8972, 0.6889], ["O", 0.6073, 0.7412, 0.728], ["O", 0.7666, 0.3756, 0.6636], ["O", 0.821, 0.484, 0.7976], ["O", 0.8992, 0.3142, 0.5878], ["Al", 0.1927, 0.5687, 0.9108], ["O", 0.523, 0.7327, 0.9584], ["O", 0.0496, 0.4965, 0.7717], ["O", 0.2071, 0.3307, 0.547], ["O", 0.8461, 0.5475, 0.5948], ["Al", 0.3258, 0.3828, 0.8371], ["O", 0.1772, 0.865, 0.6108], ["O", 0.4395, 0.3144, 0.8736], ["O", 0.4554, 0.1898, 0.5434], ["O", 0.1434, 0.603, 0.5688], ["O", 0.7636, 0.7451, 0.9093], ["Al", 0.5025, 0.1937, 0.6811], ["O", 0.1664, 0.3288, 0.823], ["O", 0.9736, 0.9844, 0.4847], ["O", 0.6728, 0.6625, 0.8246], ["O", 0.7945, 0.9498, 0.968], ["Al", 0.64, 0.811, 0.5535], ["O", 0.7223, 0.5584, 0.9665], ["O", 0.8677, 0.3944, 0.4538], ["O", 0.7273, 0.1164, 0.5899], ["Y", 0.3742, 0.8295, 0.9146], ["O", 0.1261, 0.129, 0.4472], ["Y", 0.2185, 0.482, 0.6787], ["Al", 0.5146, 0.7022, 0.6819], ["Al", 0.5927, 0.8052, 0.8267], ["O", 0.0114, 0.4511, 0.6671], ["Al", 0.7816, 0.2274, 0.6936], ["O", 0.1327, 0.623, 0.9849], ["O", 0.1769, 0.6689, 0.6605], ["O", 0.5065, 0.0227, 0.484], ["Al", 0.6576, 0.5214, 0.857], ["Y", 0.4878, 0.5817, 0.769], ["O", 0.6406, 0.6239, 0.4408], ["Al", 0.4232, 0.0287, 0.5345], ["Y", 0.4741, 0.3313, 0.5979], ["O", 0.5142, 0.349, 0.6695], ["O", 0.8849, 0.1455, 0.6619], ["O", 0.2666, 0.0603, 0.5305], ["O", 0.1831, 0.1219, 0.8748], ["Y", 0.6168, 0.9816, 0.6305], ["O", 0.8355, 0.7618, 0.4628], ["O", 0.0015, 0.543, 0.4894], ["Y", 0.9614, 0.9458, 0.6594], ["Al", 0.8307, 0.9007, 0.9178], ["Al", 0.6285, 0.4594, 0.6792], ["O", 0.806, 0.6348, 0.6778], ["O", 0.7441, 0.2385, 0.4873], ["Al", 0.8855, 0.8559, 0.502], ["Al", 0.7662, 0.753, 0.714], ["Al", 0.7103, 0.3691, 0.778], ["O", 0.5767, 0.5867, 0.6517], ["O", 0.4781, 0.8583, 0.6684], ["Al", 0.9003, 0.6342, 0.9023], ["O", 0.2336, 0.3349, 0.7318], ["O", 0.3637, 0.8662, 0.9883], ["Al", 0.3277, 0.8499, 0.7992], ["Al", 0.5276, 0.5328, 0.5311], ["O", 0.2105, 0.7253, 0.8973], ["O", 0.5966, 0.6751, 0.5325], ["Y", 0.0862, 0.8353, 0.8548], ["O", 0.9561, 0.765, 0.6242], ["O", 0.8044, 0.51, 0.8804], ["O", 0.3153, 0.2646, 0.4693], ["O", 0.9338, 0.7006, 0.8472], ["Al", 0.8939, 0.4269, 0.6296], ["O", 0.2838, 0.4077, 0.6238], ["O", 0.9807, 0.9629, 0.9001], ["O", 0.6628, 0.9246, 0.7967], ["O", 0.0042, 0.0042, 0.8069], ["O", 0.952, 0.223, 0.8389], ["Al", 0.6434, 0.6537, 0.933], ["Al", 0.1006, 0.1645, 0.8252], ["O", 0.6297, 0.4173, 0.5545], ["Y", 0.5558, 0.957, 0.7366], ["O", 0.4167, 0.1334, 0.7225], ["Al", 0.2457, 0.4661, 0.5726], ["Al", 0.0867, 0.0758, 0.9219], ["O", 0.3057, 0.9251, 0.8501], ["Al", 0.8753, 0.1623, 0.6054], ["O", 0.4333, 0.0268, 0.9169], ["O", 0.8226, 0.2997, 0.7414], ["O", 0.9636, 0.7378, 0.9451], ["Y", 0.8109, 0.0758, 0.8237], ["Y", 0.6692, 0.0948, 0.525], ["Y", 0.8139, 0.4277, 0.5357], ["Al", 0.8128, 0.6864, 0.6234], ["O", 0.8771, 0.3742, 0.9836], ["O", 0.4795, 0.1336, 0.6307], ["O", 0.1028, 0.939, 0.7103], ["O", 0.6261, 0.1316, 0.9821], ["O", 0.3666, 0.9059, 0.7489], ["O", 0.3984, 0.499, 0.561], ["Al", 0.573, 0.0063, 0.8868], ["O", 0.5533, 0.5461, 0.9004], ["Y", 0.2739, 0.83, 0.6869]]}, "structure_after_r2scan": {"lattice_angstrom": [[10.88, 0.0, 0.0], [0.0, 10.88, 0.0], [0.0, 0.0, 31.368]], "sites_fractional": [["Si", 0.0216, 0.0287, 0.4357], ["Si", 0.2353, 0.2244, 0.4288], ["Si", 0.9801, 0.4933, 0.4374], ["Si", 0.2649, 0.7639, 0.4358], ["Si", 0.473, 0.9688, 0.4332], ["Si", 0.7749, 0.2844, 0.4379], ["Si", 0.5294, 0.5288, 0.4347], ["Si", 0.7446, 0.7256, 0.4237], ["Si", 0.1245, 0.3795, 0.3941], ["Si", 0.3748, 0.1149, 0.388], ["Si", 0.1212, 0.8746, 0.3936], ["Si", 0.3761, 0.6254, 0.3926], ["Si", 0.6238, 0.3743, 0.3932], ["Si", 0.8752, 0.1336, 0.3941], ["Si", 0.6257, 0.876, 0.3904], ["Si", 0.8819, 0.6153, 0.3845], ["Si", 0.001, 0.2542, 0.3482], ["Si", 0.2457, 0.9936, 0.3462], ["Si", 0.0031, 0.752, 0.3465], ["Si", 0.2502, 0.501, 0.3486], ["Si", 0.501, 0.2483, 0.3479], ["Si", 0.7513, 0.0052, 0.3486], ["Si", 0.4988, 0.7502, 0.347], ["Si", 0.7471, 0.4925, 0.3456], ["Si", 0.125, 0.125, 0.3035], ["Si", 0.375, 0.375, 0.3035], ["Si", 0.125, 0.625, 0.3035], ["Si", 0.375, 0.875, 0.3035], ["Si", 0.625, 0.125, 0.3035], ["Si", 0.875, 0.375, 0.3035], ["Si", 0.625, 0.625, 0.3035], ["Si", 0.875, 0.875, 0.3035], ["Si", 0.0, 0.0, 0.2601], ["Si", 0.25, 0.25, 0.2601], ["Si", 0.0, 0.5, 0.2601], ["Si", 0.25, 0.75, 0.2601], ["Si", 0.5, 0.0, 0.2601], ["Si", 0.75, 0.25, 0.2601], ["Si", 0.5, 0.5, 0.2601], ["Si", 0.75, 0.75, 0.2601], ["Si", 0.125, 0.375, 0.2168], ["Si", 0.375, 0.125, 0.2168], ["Si", 0.125, 0.875, 0.2168], ["Si", 0.375, 0.625, 0.2168], ["Si", 0.625, 0.375, 0.2168], ["Si", 0.875, 0.125, 0.2168], ["Si", 0.625, 0.875, 0.2168], ["Si", 0.875, 0.625, 0.2168], ["Si", 0.0, 0.25, 0.1734], ["Si", 0.25, 0.0, 0.1734], ["Si", 0.0, 0.75, 0.1734], ["Si", 0.25, 0.5, 0.1734], ["Si", 0.5, 0.25, 0.1734], ["Si", 0.75, 0.0, 0.1734], ["Si", 0.5, 0.75, 0.1734], ["Si", 0.75, 0.5, 0.1734], ["Si", 0.125, 0.125, 0.1301], ["Si", 0.375, 0.375, 0.1301], ["Si", 0.125, 0.625, 0.1301], ["Si", 0.375, 0.875, 0.1301], ["Si", 0.625, 0.125, 0.1301], ["Si", 0.875, 0.375, 0.1301], ["Si", 0.625, 0.625, 0.1301], ["Si", 0.875, 0.875, 0.1301], ["Si", 0.9967, 0.0004, 0.0851], ["Si", 0.2504, 0.2489, 0.0837], ["Si", 0.0061, 0.4964, 0.0861], ["Si", 0.2432, 0.7548, 0.0874], ["Si", 0.4927, 0.006, 0.0869], ["Si", 0.7504, 0.2513, 0.0879], ["Si", 0.5034, 0.4971, 0.0869], ["Si", 0.7512, 0.7498, 0.0854], ["Si", 0.1271, 0.3721, 0.0379], ["Si", 0.3729, 0.1256, 0.0376], ["Si", 0.113, 0.8695, 0.0401], ["Si", 0.3765, 0.6296, 0.0481], ["Si", 0.6272, 0.3708, 0.0432], ["Si", 0.8739, 0.1322, 0.0429], ["Si", 0.6225, 0.8852, 0.0456], ["Si", 0.8815, 0.6205, 0.0434], ["Si", 0.977, 0.2647, 0.9942], ["Si", 0.2558, 0.975, 0.9985], ["Si", 0.0149, 0.7176, 0.994], ["Si", 0.2417, 0.5297, 0.0029], ["Si", 0.5216, 0.2382, 0.9963], ["Si", 0.7236, 0.031, 0.0028], ["Si", 0.4754, 0.7776, 0.0071], ["Si", 0.7777, 0.4739, 0.0032], ["Al", 0.5285, 0.2514, 0.8297], ["O", 0.5947, 0.4195, 0.8176], ["O", 0.3081, 0.5153, 0.9554], ["O", 0.9837, 0.0485, 0.5911], ["Y", 0.9043, 0.4952, 0.7229], ["Al", 0.109, 0.7177, 0.6109], ["O", 0.651, 0.1206, 0.6937], ["O", 0.3837, 0.2568, 0.8017], ["Al", 0.1137, 0.9607, 0.7641], ["O", 0.0261, 0.5244, 0.9058], ["Al", 0.8345, 0.6339, 0.8092], ["O", 0.6461, 0.4582, 0.7369], ["Al", 0.4168, 0.4251, 0.918], ["O", 0.3853, 0.6418, 0.7104], ["O", 0.6783, 0.2159, 0.8061], ["O", 0.4968, 0.0944, 0.8478], ["O", 0.5474, 0.8375, 0.8768], ["O", 0.7325, 0.0006, 0.8851], ["O", 0.2132, 0.7131, 0.4808], ["O", 0.4938, 0.4897, 0.4822], ["Al", 0.0977, 0.6575, 0.514], ["Y", 0.9585, 0.398, 0.8557], ["Al", 0.1889, 0.4221, 0.7726], ["Al", 0.3437, 0.0618, 0.8706], ["O", 0.533, 0.9164, 0.5606], ["O", 0.0119, 0.788, 0.5298], ["O", 0.0224, 0.1978, 0.95], ["O", 0.3689, 0.8683, 0.4484], ["O", 0.7565, 0.9022, 0.526], ["O", 0.3177, 0.4912, 0.7978], ["O", 0.4697, 0.3212, 0.9579], ["O", 0.2699, 0.4555, 0.8851], ["O", 0.7067, 0.795, 0.6066], ["O", 0.1913, 0.1041, 0.778], ["O", 0.1669, 0.8226, 0.7896], ["Al", 0.3302, 0.2209, 0.5201], ["O", 0.195, 0.9982, 0.9513], ["O", 0.4497, 0.7377, 0.8066], ["Al", 0.3125, 0.1969, 0.7556], ["O", 0.8592, 0.6903, 0.7589], ["Y", 0.1133, 0.9617, 0.5521], ["O", 0.7917, 0.8938, 0.692], ["O", 0.6126, 0.7386, 0.729], ["O", 0.7658, 0.3699, 0.6636], ["O", 0.8456, 0.4677, 0.7988], ["O", 0.8843, 0.3128, 0.5844], ["Al", 0.1822, 0.5631, 0.9154], ["O", 0.5224, 0.7322, 0.9596], ["O", 0.0877, 0.5133, 0.7462], ["O", 0.2887, 0.3389, 0.553], ["O", 0.8382, 0.5464, 0.5958], ["Al", 0.3147, 0.3745, 0.8389], ["O", 0.1769, 0.8669, 0.6087], ["O", 0.4448, 0.3248, 0.8729], ["O", 0.4788, 0.1695, 0.5412], ["O", 0.1426, 0.6039, 0.5673], ["O", 0.7597, 0.7422, 0.9098], ["Al", 0.5044, 0.1875, 0.6819], ["O", 0.1468, 0.3288, 0.819], ["O", 0.974, 0.9883, 0.4839], ["O", 0.6748, 0.6517, 0.8244], ["O", 0.7938, 0.9514, 0.9676], ["Al", 0.6554, 0.7987, 0.5531], ["O", 0.7228, 0.5545, 0.9648], ["O", 0.8673, 0.3996, 0.4524], ["O", 0.727, 0.105, 0.5893], ["Y", 0.3739, 0.8156, 0.9139], ["O", 0.1285, 0.1296, 0.4469], ["Y", 0.202, 0.4834, 0.6808], ["Al", 0.5193, 0.6991, 0.6833], ["Al", 0.593, 0.7942, 0.8257], ["O", 0.0069, 0.4429, 0.6627], ["Al", 0.7836, 0.2206, 0.6924], ["O", 0.1321, 0.6217, 0.9823], ["O", 0.177, 0.6706, 0.6586], ["O", 0.5192, 0.0139, 0.4809], ["Al", 0.6474, 0.5168, 0.8584], ["Y", 0.4856, 0.5713, 0.7682], ["O", 0.6412, 0.6292, 0.4412], ["Al", 0.434, 0.011, 0.5308], ["Y", 0.4583, 0.3177, 0.5993], ["O", 0.5146, 0.3417, 0.6698], ["O", 0.8875, 0.1438, 0.6596], ["O", 0.2797, 0.0581, 0.5287], ["O", 0.1827, 0.1171, 0.8731], ["Y", 0.6113, 0.9758, 0.628], ["O", 0.8399, 0.7672, 0.46], ["O", 0.0145, 0.5477, 0.4848], ["Y", 0.9652, 0.9453, 0.6577], ["Al", 0.8307, 0.8961, 0.9184], ["Al", 0.628, 0.4513, 0.6798], ["O", 0.8156, 0.6355, 0.6792], ["O", 0.7386, 0.2461, 0.4869], ["Al", 0.8907, 0.8561, 0.5005], ["Al", 0.7733, 0.7498, 0.7166], ["Al", 0.7193, 0.3607, 0.7784], ["O", 0.5846, 0.5837, 0.6543], ["O", 0.4824, 0.8552, 0.6694], ["Al", 0.8931, 0.6321, 0.9047], ["O", 0.2469, 0.3276, 0.7315], ["O", 0.3588, 0.8628, 0.9873], ["Al", 0.3267, 0.8401, 0.7983], ["Al", 0.5259, 0.5412, 0.5339], ["O", 0.2077, 0.7137, 0.896], ["O", 0.6487, 0.6481, 0.5341], ["Y", 0.0862, 0.8279, 0.8546], ["O", 0.9572, 0.7645, 0.6224], ["O", 0.7954, 0.5056, 0.8812], ["O", 0.3148, 0.268, 0.4688], ["O", 0.9343, 0.6921, 0.8496], ["Al", 0.8871, 0.42, 0.6271], ["O", 0.2948, 0.4288, 0.6258], ["O", 0.9792, 0.9583, 0.899], ["O", 0.6607, 0.9174, 0.7972], ["O", 0.0033, 0.0018, 0.8049], ["O", 0.9483, 0.2048, 0.8444], ["Al", 0.639, 0.6522, 0.9334], ["Al", 0.0941, 0.1547, 0.8234], ["O", 0.6045, 0.4105, 0.5584], ["Y", 0.557, 0.9515, 0.736], ["O", 0.4263, 0.1281, 0.7252], ["Al", 0.2678, 0.4908, 0.5749], ["Al", 0.0825, 0.0743, 0.9205], ["O", 0.3038, 0.9138, 0.8496], ["Al", 0.8737, 0.1596, 0.603], ["O", 0.429, 0.0122, 0.9164], ["O", 0.8258, 0.2886, 0.7409], ["O", 0.959, 0.7406, 0.946], ["Y", 0.8068, 0.0645, 0.8235], ["Y", 0.6757, 0.0938, 0.5231], ["Y", 0.7826, 0.4473, 0.537], ["Al", 0.8154, 0.6851, 0.6251], ["O", 0.874, 0.3714, 0.9823], ["O", 0.4715, 0.1272, 0.6317], ["O", 0.1059, 0.9342, 0.709], ["O", 0.6245, 0.1312, 0.9816], ["O", 0.3667, 0.9014, 0.7491], ["O", 0.3982, 0.5705, 0.5628], ["Al", 0.57, 0.9965, 0.8865], ["O", 0.5429, 0.5483, 0.9009], ["Y", 0.2759, 0.8251, 0.6861]]}, "definitions": "The barrier for holes is the channel's valence edge less the insulator's, and that for electrons is the insulator's conduction edge less the channel's. By our own rule, the glass's valence edge passes over one filled level for every 20 anions, which in oxides usually puts it 0.2 to 0.7 eV under the highest, and with nitrogen can put it further. Its conduction edge passes over up to as many empty levels that are spread over fewer than ten atoms.", "run_times": ["r²SCAN and HSE06 on the channel's crystal in our DFT code (8 atoms): 26 s on 16 vCPUs (Intel Xeon).", "melt, quench and vibrations of the glass with PET-MAD, 6 runs (115 atoms): 1,015 to 2,264 s each on 4 vCPUs (AMD EPYC, Intel Xeon).", "r²SCAN relaxation of the glass in our DFT code, 6 runs (115 atoms): 102 to 998 s each on 16 vCPUs (AMD EPYC, Intel Xeon).", "levels of the glass in our DFT code, once with HSE06 and twice with dielectric-dependent PBE0, 6 runs (115 atoms): 194 to 282 s each on 16 vCPUs (AMD EPYC, Intel Xeon).", "melt and quench of the insulator on the channel with PET-MAD, 10 runs (229 atoms): 695 to 1,360 s each on 16 vCPUs (AMD EPYC, Intel Xeon).", "r²SCAN relaxation of the stack in our DFT code, 10 runs (229 atoms): 89 to 233 s each on 16 vCPUs (AMD EPYC, Intel Xeon)."]}